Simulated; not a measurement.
{"material": "amorphous SiO₂/largely crystalline HfO₂ with an oxide layer of 75% Cs and 25% Ga", "family": "dipole layers between amorphous silica and largely crystalline hafnia", "design": {"dopant": "Ga", "codopant": "Cs", "share": 75}, "added_cations_1e14_per_cm2": {"Cs": 5.44, "Ga": 1.81}, "method": "Learned potentials made this structure. NEP89 quenched the two films, and PET-MAD relaxed them, and then, with every mass set to 25 u, melted the middle of the stack at 5000 K, held it at 3200 K for 4.5 ps, cooled it to 1400 K in 9 ps and then to 100 K, and relaxed it. r²SCAN at 500 eV (PAW, Γ point, dipole correction) then relaxed it for up to 12 steps, towards 0.12 eV/Å. Atoms tagged 0 stayed where the potentials put them, and those tagged 2 moved as one body. The undoped stacks' and crystalline oxides' values were calculated beforehand in the DFT code, with the same PAW files. A threshold shift is the vacuum step of a blank, which is the same stack with a layer of HfO₂, less this stack's.", "check_against_measurements": "This method missed its check: for six elements, differences between mean shifts were 0.32 V off, where 0.25 was allowed and predicting no change gives 0.44. That supports a large change's direction, and not its size. The other quantities are unchecked. No measured shift was compared for Cs. No measured shift was compared for Ga.", "limits": "There is no silicon channel, gate metal or fixed charge, and the layer was put at the interface by hand. The potentials have no explicit long-range electrostatics. PET-MAD's energies favour large dipoles more than r²SCAN's do, so it probably exaggerates differences between layers. The slab's free faces can set its gap. The melt's height is fixed by an assumed volume for each oxide, which the added thickness mostly repeats.", "note": "This is one small glass. Its step scatters from glass to glass by 0.6 to 1.2 V, depending on the layer, so only the mean of many is a prediction. A state's shares are as the DFT code divides it among the atoms, and another division would give other shares.", "zero_of_the_shifts": "The blank only adds HfO₂ to HfO₂, which should shift nothing, yet its vacuum step lies 0.26 ± 0.05 V from that of the stack with no layer, for an unknown cause. So the zero of these shifts is unsure by about that much, and those from the blank were mostly more negative than the measured ones.", "threshold_shift_of_all_cells_V": {"mean": -1.679, "standard_error": 0.126, "cells": 123, "mean_from_the_stack_with_no_layer": -1.419}, "r2SCAN": {"vacuum_step_hafnia_less_silica_eV": -1.206, "slab_gap_eV": 3.657, "highest_filled_state_shares": {"O": 0.92, "Si": 0.05, "Hf": 0.0, "Cs": 0.04, "Ga": 0.0}, "lowest_empty_state_shares": {"O": 0.45, "Si": 0.01, "Hf": 0.27, "Cs": 0.25, "Ga": 0.02}, "threshold_shift_V": 0.238, "largest_force_left_eV_per_angstrom": 0.181, "dopants": {"Cs": {"effective_coordination_number": 5.61, "oxygen_bond_angstrom": 3.048, "share_of_its_oxygens_on_Si": 0.58, "share_of_its_oxygens_on_Hf": 0.42}, "Ga": {"effective_coordination_number": 4.0, "oxygen_bond_angstrom": 1.868, "share_of_its_oxygens_on_Si": 0.38, "share_of_its_oxygens_on_Hf": 0.62}}, "Si_O_Si_bridges": 45, "oxygens_on_one_Si": 6, "O_O_bonds": 0}, "structure_from_the_learned_potentials": {"cell_angstrom": [10.5, 10.5, 30.0], "elements": "O O O Si O O Si O O Si Si Si O O Si Si O Si O Si O Si Si Si O O Si O Si O O O Si Si O O Si O O Si O O Si O O O O O O O O O O Si O Si Si O O Si O O O O O O O O Si O O O O Hf Hf O O O O O O O O Hf Hf O O Hf O O O Hf O O O O Hf Hf O O O O Hf O Hf O O O Hf O Hf Hf O O O O O Hf Hf Hf O O O Hf Hf O O Hf O Hf O O O Hf O Hf O O O O Hf O Hf O Cs O Cs Cs O Cs O O Ga Ga Cs Cs O O", "tags": "01101111001111000100001000001101110101111011110100001100111001111000101021211221222121121211111111222211122221221211122112212211122222112112221111111111111111", "positions_angstrom": [[9.99, 1.163, 5.459], [9.001, 10.044, 10.461], [7.635, 8.432, 13.912], [6.334, 0.602, 7.249], [10.23, 8.119, 9.438], [6.747, 6.392, 9.725], [7.373, 4.769, 12.223], [2.259, 7.449, 11.004], [8.33, 4.993, 7.951], [7.31, 4.896, 9.216], [1.307, 2.602, 8.729], [5.218, 9.088, 9.904], [6.52, 9.568, 10.762], [3.318, 2.295, 10.68], [10.016, 8.405, 7.84], [2.273, 7.023, 7.069], [2.165, 5.665, 6.171], [9.775, 8.694, 10.896], [5.89, 4.426, 8.535], [10.462, 2.546, 6.248], [2.137, 4.033, 8.24], [7.879, 7.685, 6.026], [5.505, 6.444, 10.78], [8.198, 4.75, 6.335], [9.816, 9.944, 7.339], [5.176, 10.099, 6.697], [4.969, 8.501, 6.919], [7.59, 0.715, 6.23], [8.036, 1.946, 12.408], [8.29, 5.671, 13.284], [8.616, 7.689, 7.463], [7.068, 3.286, 12.844], [2.043, 3.264, 11.295], [2.101, 8.896, 11.799], [2.608, 6.528, 8.594], [7.89, 4.401, 10.668], [9.007, 10.452, 6.014], [2.076, 3.108, 12.854], [4.221, 5.598, 10.345], [7.547, 0.149, 10.158], [4.467, 0.02, 9.62], [3.49, 7.952, 6.474], [8.719, 7.282, 13.467], [0.476, 9.088, 11.882], [2.737, 8.936, 13.231], [7.493, 0.555, 13.154], [8.546, 9.016, 5.262], [0.857, 2.72, 10.271], [6.987, 0.029, 8.614], [0.841, 7.789, 7.118], [8.214, 6.169, 5.492], [1.482, 3.083, 5.887], [4.865, 7.928, 10.997], [7.336, 9.988, 14.373], [6.249, 7.796, 6.181], [5.566, 3.624, 7.136], [2.708, 6.13, 10.152], [9.012, 7.63, 11.88], [2.289, 1.277, 8.592], [2.477, 4.132, 6.655], [10.492, 2.224, 7.831], [9.486, 2.288, 12.832], [7.521, 1.608, 10.843], [2.41, 10.249, 10.898], [6.043, 5.71, 12.135], [5.664, 2.043, 7.449], [4.088, 3.887, 6.508], [4.992, 8.235, 8.508], [3.102, 0.841, 9.934], [6.736, 4.058, 6.088], [1.942, 4.878, 10.856], [9.41, 3.754, 5.905], [3.486, 0.374, 22.724], [8.903, 0.377, 20.582], [2.073, 5.631, 23.209], [2.324, 0.422, 19.023], [10.344, 3.752, 18.973], [8.694, 2.132, 24.689], [8.696, 9.128, 24.69], [2.327, 2.148, 21.083], [0.958, 0.382, 22.924], [6.209, 3.883, 22.924], [0.636, 9.132, 24.736], [6.278, 5.631, 19.604], [9.99, 0.381, 24.316], [10.108, 2.126, 20.961], [0.764, 5.808, 16.994], [2.074, 9.131, 23.21], [4.774, 1.904, 20.304], [8.695, 5.633, 24.691], [7.372, 0.376, 19.225], [9.006, 3.888, 20.608], [7.612, 5.608, 21.129], [7.584, 2.212, 21.024], [7.585, 7.269, 19.138], [4.787, 9.261, 20.554], [3.606, 7.351, 20.549], [6.442, 2.308, 19.214], [8.737, 7.376, 22.732], [3.444, 9.129, 24.682], [8.738, 0.377, 22.733], [0.636, 2.132, 24.737], [0.944, 9.139, 19.079], [2.281, 9.106, 21.024], [0.98, 5.639, 19.101], [6.21, 0.384, 22.924], [3.485, 3.878, 22.726], [0.957, 3.881, 22.921], [4.738, 7.381, 24.311], [10.13, 5.62, 20.706], [7.326, 9.132, 23.217], [2.072, 2.132, 23.209], [0.778, 8.939, 17.022], [5.884, 2.132, 24.737], [4.831, 5.596, 20.998], [7.63, 4.005, 19.078], [10.281, 0.522, 18.987], [4.737, 0.38, 24.31], [9.99, 3.881, 24.315], [0.979, 2.118, 19.502], [5.07, 7.21, 19.077], [0.959, 7.38, 22.923], [6.211, 7.383, 22.926], [3.67, 3.894, 20.536], [4.738, 3.881, 24.31], [5.884, 5.631, 24.738], [5.772, 9.527, 17.619], [6.363, 8.922, 19.352], [9.856, 7.269, 14.663], [7.324, 2.132, 23.216], [3.443, 2.129, 24.68], [3.444, 5.632, 24.681], [0.637, 5.63, 24.736], [9.99, 7.38, 24.315], [8.21, 10.47, 15.682], [9.021, 7.383, 20.586], [3.487, 7.377, 22.724], [6.275, 1.967, 17.237], [10.254, 7.37, 18.918], [8.735, 3.88, 22.733], [7.325, 5.632, 23.218], [5.884, 9.134, 24.737], [3.516, 0.324, 20.637], [2.327, 5.596, 20.929], [0.565, 0.493, 14.235], [7.613, 9.087, 21.081], [4.437, 1.144, 13.058], [3.765, 3.352, 16.529], [5.836, 10.172, 14.979], [1.842, 5.839, 13.641], [10.088, 9.156, 20.667], [5.112, 4.034, 19.008], [0.113, 7.39, 16.416], [6.604, 0.281, 16.637], [3.756, 8.316, 16.035], [8.827, 3.545, 15.882], [2.285, 7.398, 19.036], [2.341, 3.801, 19.007]]}, "structure_after_r2SCAN": {"cell_angstrom": [10.5, 10.5, 30.0], "elements": "O O O Si O O Si O O Si Si Si O O Si Si O Si O Si O Si Si Si O O Si O Si O O O Si Si O O Si O O Si O O Si O O O O O O O O O O Si O Si Si O O Si O O O O O O O O Si O O O O Hf Hf O O O O O O O O Hf Hf O O Hf O O O Hf O O O O Hf Hf O O O O Hf O Hf O O O Hf O Hf Hf O O O O O Hf Hf Hf O O O Hf Hf O O Hf O Hf O O O Hf O Hf O O O O Hf O Hf O Cs O Cs Cs O Cs O O Ga Ga Cs Cs O O", "tags": "01101111001111000100001000001101110101111011110100001100111001111000101021211221222121121211111111222211122221221211122112212211122222112112221111111111111111", "positions_angstrom": [[9.99, 1.163, 5.459], [9.005, 9.998, 10.458], [7.313, 8.227, 13.623], [6.334, 0.602, 7.249], [10.242, 8.087, 9.42], [6.753, 6.37, 9.761], [7.29, 4.619, 12.158], [2.238, 7.391, 11.003], [8.33, 4.993, 7.951], [7.31, 4.896, 9.216], [1.32, 2.601, 8.703], [5.202, 9.03, 9.936], [6.545, 9.469, 10.731], [3.242, 2.194, 10.696], [10.016, 8.405, 7.84], [2.273, 7.023, 7.069], [2.165, 5.665, 6.171], [9.736, 8.619, 10.867], [5.89, 4.426, 8.535], [10.462, 2.546, 6.248], [2.137, 4.033, 8.24], [7.879, 7.685, 6.026], [5.474, 6.377, 10.774], [8.198, 4.75, 6.335], [9.816, 9.944, 7.339], [5.176, 10.099, 6.697], [4.969, 8.501, 6.919], [7.59, 0.715, 6.23], [7.971, 1.827, 12.397], [8.217, 5.54, 13.164], [8.616, 7.689, 7.463], [6.969, 3.155, 12.798], [2.005, 3.213, 11.274], [2.031, 8.897, 11.672], [2.608, 6.528, 8.594], [7.859, 4.306, 10.63], [9.007, 10.452, 6.014], [2.013, 3.103, 12.839], [4.204, 5.55, 10.285], [7.543, 0.082, 10.145], [4.436, -0.034, 9.749], [3.49, 7.952, 6.474], [8.506, 7.176, 13.295], [0.409, 8.937, 11.918], [2.781, 9.148, 13.019], [7.448, 0.422, 13.107], [8.546, 9.016, 5.262], [0.831, 2.68, 10.238], [6.987, 0.029, 8.614], [0.841, 7.789, 7.118], [8.214, 6.169, 5.492], [1.482, 3.083, 5.887], [4.855, 7.858, 11.016], [7.105, 9.749, 14.196], [6.249, 7.796, 6.181], [5.566, 3.624, 7.136], [2.692, 6.089, 10.136], [8.919, 7.514, 11.742], [2.341, 1.315, 8.507], [2.477, 4.132, 6.655], [10.492, 2.224, 7.831], [9.399, 2.232, 12.849], [7.492, 1.536, 10.826], [2.131, 10.137, 10.582], [5.953, 5.552, 12.1], [5.664, 2.043, 7.449], [4.088, 3.887, 6.508], [4.992, 8.235, 8.508], [3.031, 0.775, 9.878], [6.736, 4.058, 6.088], [1.932, 4.819, 10.81], [9.41, 3.754, 5.905], [3.139, 0.288, 22.062], [8.557, 0.292, 19.908], [1.727, 5.544, 22.547], [1.986, 0.349, 18.414], [9.995, 3.652, 18.356], [8.347, 2.046, 24.027], [8.349, 9.042, 24.028], [2.003, 2.047, 20.441], [0.612, 0.295, 22.262], [5.863, 3.796, 22.262], [0.29, 9.046, 24.074], [5.914, 5.572, 18.95], [9.643, 0.294, 23.654], [9.765, 2.04, 20.335], [0.657, 5.674, 16.471], [1.728, 9.044, 22.547], [4.449, 1.846, 19.692], [8.348, 5.546, 24.029], [7.046, 0.293, 18.519], [8.657, 3.813, 19.956], [7.265, 5.544, 20.459], [7.247, 2.122, 20.34], [7.174, 7.229, 18.455], [4.459, 9.123, 20.09], [3.261, 7.261, 19.94], [6.078, 2.279, 18.547], [8.391, 7.289, 22.07], [3.098, 9.042, 24.02], [8.391, 0.29, 22.071], [0.289, 2.046, 24.075], [0.683, 9.125, 18.495], [1.944, 9.058, 20.374], [0.7, 5.488, 18.507], [5.864, 0.297, 22.262], [3.138, 3.792, 22.064], [0.61, 3.794, 22.259], [4.391, 7.294, 23.649], [9.774, 5.58, 20.024], [6.979, 9.046, 22.555], [1.726, 2.046, 22.547], [0.709, 8.865, 16.505], [5.537, 2.045, 24.075], [4.498, 5.515, 20.359], [7.283, 3.953, 18.429], [9.945, 0.447, 18.355], [4.39, 0.294, 23.647], [9.643, 3.794, 23.653], [0.638, 2.029, 18.893], [4.681, 7.155, 18.439], [0.612, 7.294, 22.261], [5.864, 7.296, 22.264], [3.346, 3.792, 19.902], [4.391, 3.794, 23.648], [5.538, 5.544, 24.076], [4.957, 9.796, 17.35], [5.931, 8.874, 18.774], [9.545, 7.29, 14.529], [6.978, 2.046, 22.554], [3.096, 2.043, 24.018], [3.098, 5.546, 24.019], [0.291, 5.544, 24.074], [9.643, 7.294, 23.653], [7.865, 10.089, 15.606], [8.64, 7.304, 19.872], [3.14, 7.29, 22.062], [5.94, 1.968, 16.596], [9.816, 7.269, 18.1], [8.388, 3.793, 22.071], [6.978, 5.545, 22.556], [5.537, 9.047, 24.075], [3.233, 0.243, 19.986], [1.997, 5.47, 20.315], [0.446, 0.346, 14.262], [7.258, 9.028, 20.417], [4.415, 1.258, 13.04], [3.327, 3.563, 15.779], [5.569, 9.924, 14.669], [1.229, 5.773, 13.406], [9.73, 9.03, 19.981], [4.756, 3.97, 18.36], [-0.184, 7.306, 16.226], [6.198, 0.181, 16.322], [3.556, 8.024, 15.533], [8.665, 3.502, 15.554], [1.876, 7.29, 18.513], [1.997, 3.707, 18.391]]}, "run_times": ["melt and quench of 2 cells with the learned potential PET-MAD, 64 runs (158 atoms): 3,193 to 6,081 s each on 4 vCPUs (AMD EPYC).", "r²SCAN relaxation, 125 runs (158 atoms): 126 to 1,366 s each on 16 vCPUs (AMD EPYC, Intel Xeon).", "HSE06 single point, 4 runs (158 atoms): 643 to 978 s each on 16 vCPUs (AMD EPYC, Intel Xeon)."]}